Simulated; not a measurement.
{"formula": "B", "space_group": "Pnnm", "property": "spin–orbit splittings at the band edges", "method": {"name": "r²SCAN with spin–orbit coupling", "program": "dft", "known_error": "In our tests on 11 semiconductors with no atom heavier than tellurium, r²SCAN's split-off energies were typically 5% under the measured ones (in Carrier and Wei, arXiv:cond-mat/0403409), while its gaps are usually too narrow, and its spin splittings have had only one test against measurement (Sakano et al., arXiv:1205.3005)."}, "notes": ["The bands, and so the gap, were made self-consistent with spin–orbit coupling, with no atom moved.", "The crystal has an inversion, which with time reversal keeps every level twofold, so no band's spins are split.", "Coordinates of k are in the reciprocal axes of the conventional cell.", "The remaining notes are on the crystal's structure and ground state.", "A real form can lie above another if it is made at high pressure or temperature. DFT can also misrank two forms, as r²SCAN puts rutile above anatase, and hcp Co above bcc.", "The gap in r²SCAN is typically 20 to 30% too narrow, by our tests."], "caution": "The crystal's structure or ground state is in some doubt; see the notes after the results.", "structure": {"cell": {"a": 5.031, "b": 5.6, "c": 6.935}, "sites": [["B", "4g", 0.1479, 0.2292, 0], ["B", "4g", 0.3302, 0.9807, 0], ["B", "4g", 0.3357, 0.4924, 0], ["B", "8h", 0.1531, 0.4072, 0.2081], ["B", "8h", 0.1606, 0.7192, 0.1253]], "relaxed_in": "r²SCAN", "starting_structure": "a calculated one from the Materials Project"}, "values": {"r²SCAN_gap_without_the_coupling_eV": 1.61, "r²SCAN_gap_with_the_coupling_eV": 1.61, "valence_top_at": "near k = (0, 0.15, 0.36)", "conduction_bottom_at": "near k = (0.16, 0.36, 0.5)", "valence_spin_splitting_meV": 0, "valence_spin_splitting_coefficient_α_eV_Å": 0, "conduction_spin_splitting_meV": 0, "conduction_spin_splitting_coefficient_α_eV_Å": 0}, "measured": ["The measured band gap is 2.1 eV, at an unstated temperature, by optical absorption, taken here to be of the form with space group Pnnm (Zarechnaya, thesis, 2010).", "A measured gap includes the effects of vibrations and of spin–orbit coupling, which usually narrow it, and an optical one is lower again by the exciton's binding. Where the gap is indirect, a value that isn't said to be direct or indirect may be the lowest direct gap.", "Measured: band gap 2.1 eV (γ (orthorhombic))."], "ground_state": {"method": "r²SCAN", "program": "dft", "energy_above_hull_meV_per_atom": 29, "magnetic_order": "none"}, "notes_on_the_results": {"notes": ["Without the coupling, neither edge is a threefold level that lies clear of the other bands, so no split-off energy is given.", "The remaining notes are on the crystal's structure and ground state.", "Another structure of this formula, a measured one (COD 9017847) in space group R-3m, lies 29 meV per atom below the crystal."]}, "run_times": {"this_property": ["r²SCAN+SOC single point with band energies (28 atoms, 48 k-points, with a search for the band edges): 4.1 min on 16 vCPUs (Intel Xeon)."]}}